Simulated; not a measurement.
{"formula": "Cu2InAlTe4", "space_group": "I-42m", "property": "vacancy", "of": {"defect": "In vacancy", "ends_as": "Cu on In's site, 4.3 Å from a vacancy of Cu", "charge": 0}, "method": {"name": "r²SCAN+rVV10 supercell, relaxed in a fixed cell", "program": "dft", "known_error": "In 25 pure metals the vacancy's energy was 0.3 eV from the measured one on average and up to 1.1 eV off, and five vacancies other than O's in compounds with a gap were 0.2 to 1.1 eV too low; no alloy or metallic compound was checked, and of magnetic compounds only two oxides, whose O vacancies were 0.3 and 0.9 eV too high."}, "notes": ["It is in a supercell of 64 atoms that repeats every 12.2 Å.", "In the compound the chemical potential of In is at most its element's, and wherever it is lower, the vacancy costs less by as much.", "This functional tends to spread holes that may really be localised, with a distortion and a deep level, and no starting structure was made to localise a single one.", "Only the neutral defect was calculated, though in a crystal with a gap a charged one may cost less.", "The values leave out spin–orbit coupling.", "The remaining notes are on the crystal's structure and ground state.", "r²SCAN+rVV10 puts Cu's and Ag's filled d levels too high, so such a compound's gap is typically 0.6 to 1.1 eV too narrow, and can close.", "With spin–orbit coupling a gap in r²SCAN+rVV10 is usually too narrow, so it needn't be nearer the real one than the gap without."], "caution": "Some of these results are doubtful; see the notes after them.", "structure": {"cell": {"a": 6.1, "c": 12.197}, "sites": [["Cu", "4d", 0, 0.5, 0.25], ["In", "2a", 0, 0, 0], ["Al", "2b", 0, 0, 0.5], ["Te", "8i", 0.2372, 0.2372, 0.3638]], "relaxed_in": "r²SCAN+rVV10", "starting_structure": "a calculated one from the Alexandria database"}, "values": {"formation_energy_with_its_atom_put_in_its_element_eV": 1.57, "the_same_with_no_atom_moved_eV": 2.62, "element_as": "fcc In (space group Fm-3m)", "change_of_net_moment_muB": null}, "ground_state": {"method": "r²SCAN+rVV10", "program": "dft", "energy_above_hull_meV_per_atom": 3, "magnetic_order": "none"}, "notes_on_the_results": {"notes": ["Relaxing moves the nearest atoms: 4 Te by 0.22 Å inwards on average. One Cu atom moves into the empty site and leaves its own, so the defect is an antisite, 4.3 Å from a vacancy of Cu. The distances that shorten by 0.4 Å or more, to under 3.6 Å, are 1 Cu–Te from 6.81 to 2.59 Å and 2 Cu–Te from 5.15 to 2.60 Å.", "It has no moment in this cell, where both spins share an odd number of electrons equally, though a lone vacancy would have at least one unpaired. The crystal's gap in r²SCAN+rVV10 is 0.65 eV, and the vacancy leaves 3.0 holes in the valence band or near it. Electrons or holes crowd the band of so small a cell, and an estimate of that, 0.27 eV, has been taken off the energy. Even so, the vacancy's energy can lie 0.5 eV from a lone one's.", "A learned potential (PET-OMat) gave DFT its first guess, and found no other low minimum by pushing the atoms around this vacancy. Three further starting structures for DFT had a new bond between two of the vacancy's anions, or one anion moved into the empty site. Those gave no clearly lower form. The potential also relaxed nearby atoms of other elements into the empty site. Only its lowest result was a further starting structure for DFT, with one Cu moved in from 4.3 Å away. That led to the lowest form. No run began with a new bond between the anions around the site that the Cu left, which might lower the form with the moved Cu. A form with the site still empty could persist behind a barrier, which wasn't calculated. Such a search can miss a still lower form. Also relaxed: the same site from its first guess, 0.50 eV higher (its largest move is Te's 0.28 Å)."]}, "run_times": {"this_property": ["The learned potential PET-OMat, relaxations of a supercell with a vacancy (63 atoms, 1 defect position): 30 s on 16 vCPUs (AMD EPYC).", "r²SCAN+rVV10 relaxation in a fixed cell, 4 runs (63 atoms, 9 k-points): from 55 s (6 steps) to 3.1 min (15 steps) on 16 vCPUs, summing to 8.1 min.", "r²SCAN+rVV10 single point, 10 runs (63 atoms): from 28 s (9 k-points) to 4.2 min (9 k-points, spin-polarised) on 16 vCPUs (Intel Xeon), summing to 19 min.", "r²SCAN+rVV10 single point (8 atoms, 72 k-points): 8 s on 4 vCPUs (Intel Xeon).", "r²SCAN+rVV10 relaxation in a fixed cell, 2 runs (9 k-points): 2.6 min (64 atoms, 4 steps) and 3.9 min (63 atoms, 5 steps) on 16 vCPUs (Intel Xeon).", "r²SCAN+rVV10 single point, 3 runs (63 atoms): from 4.6 min (9 k-points, spin-polarised) to 8.2 min (3×3×3 k-mesh) on 16 vCPUs (Intel Xeon), summing to 18 min.", "r²SCAN+rVV10 single point, 2 runs (63 atoms, 9 k-points, spin-polarised): 7.7 to 9.2 min each on 4 vCPUs (Intel Xeon).", "Together these used 15 vCPU-hours.", "Its runs, timed or not, include those on the perfect crystal, but not any shared ones behind its element's energy.", "Besides those, the learned potential PET-OMat, relaxations with an atom of another element moved into the empty site: 7 min on 16 vCPUs (AMD EPYC), for 64 vacancies at once."]}}